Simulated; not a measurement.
{"formula": "BaSrAg2Te2F2", "space_group": "P4mm", "property": "point defect", "of": {"defect": "Cd on Ag's site"}, "method": {"name": "r²SCAN supercell at one k-point, searched from several starting structures in PBEsol, corrected for its size, and set against HSE06's band edges", "program": "VASP 6.6.1, with our DFT code for the band edges and the permittivity, and pydefect 0.10.1 for the correction"}, "notes": ["Charges from +1 to −3 were calculated, in a supercell of 48 atoms whose images lie 9.9 Å apart. There, at one mean-value k-point, away from Γ, VASP relaxed 21 defect structures with PBEsol, and then, with r²SCAN, the best at each charge that the defect held. A relaxation stops, often at its first step in the second functional, once it is predicted to gain under 4 meV more in the first or 8 meV in the second, and that gain is counted. One that runs out of steps may have up to 50 meV left. The size correction (after Kumagai and Oba) uses a static permittivity of 13.2 to 13.9 by axis.", "Only the nearest neighbours are listed, so longer bonds may be left out.", "The remaining notes are on the crystal's structure and ground state.", "r²SCAN puts Cu's and Ag's filled d levels too high, so such a compound's gap is typically 0.6 to 1.1 eV too narrow, and can close.", "With spin–orbit coupling a gap in r²SCAN is usually too narrow, so it needn't be nearer the real one than the gap without."], "caution": "Some of these results are doubtful; see the notes after them.", "structure": {"cell": {"a": 4.439, "c": 9.715}, "sites": [["Ag", "2c", 0.5, 0, 0], ["Ba", "1a", 0, 0, 0.3634], ["Sr", "1b", 0.5, 0.5, 0.6436], ["Te", "1a", 0, 0, 0.8091], ["Te", "1b", 0.5, 0.5, 0.1925], ["F", "2c", 0.5, 0, 0.5159]], "relaxed_in": "r²SCAN", "starting_structure": "a calculated one from the Open Quantum Materials Database"}, "values": {"host_band_gap_eV": 2.29, "stable_charges": null, "transition_levels": [{"charges": "+1/0", "above_valence_band_eV": null, "below_conduction_band_eV": null}, {"charges": "0/-1", "above_valence_band_eV": null, "below_conduction_band_eV": null}], "formation_energy_with_fermi_level_at_valence_band_top_eV": {"+1": -0.22, "0": null, "-1": 3.67, "-2": 6.32, "-3": 8.77}, "formation_energy_with_fermi_level_in_mid_gap_eV": null, "growth_for_these_energies": {"favours_the_defect": "most", "chemical_potentials_from_elements_at_0_K_eV": {"Cd": -0.7, "Ag": 0.0}, "in_equilibrium_with": ["the phases into which the crystal would decompose, in its place", "elemental Ag", "solid SrAgTeF from the Materials Project", "solid CdTe from the Materials Project", "solid SrF₂ from the Materials Project", "solid SrTe from the Materials Project"]}, "unpaired_electrons": {"+1": 0, "0": 1, "-1": 0}}, "ground_state": {"method": "r²SCAN", "program": "our DFT code", "energy_above_hull_meV_per_atom": 7, "magnetic_order": "none"}, "notes_on_the_results": {"notes": ["Aligned by the mean electrostatic potential, HSE06's valence-band top lies 0.32 eV below r²SCAN's, and its conduction-band bottom 0.07 eV above r²SCAN's, whose gap is 1.90 eV with the supercell's settings. These values leave out spin–orbit coupling, which narrows the ground state's gap by 0.20 eV. Unless it is said below, a deep level stays put while those edges move, so its depth changes by that edge's shift.", "The charges' crossing (+1/−1) lies 1.95 eV above the valence-band top.", "At a charge of +1, it has 4 Te at 2.84 to 2.87 Å and 4 Ag at 3.27 Å, where Ag had 4 Te at 2.90 Å and 4 Ag at 3.14 Å. At a charge of −1, it has 3 Ag at 2.81 to 2.95 Å, 4 Te at 3.06 to 3.22 Å and 1 Sr at 3.59 Å, where Ag had 4 Te at 2.90 Å and 4 Ag at 3.14 Å (of which 2 Ag are now 3.61 to 3.66 Å away), and lies 0.6 Å off the site, and one Ag atom has moved 1.1 Å towards the defect's site. At a charge of 0 the defect has the localised electron. 30% of its orbital is on one Cd, with 43% in all on four Te and 8% on one Ag nearby. The Cd's 4 bonds to Te, of 2.84 to 2.87 Å, lengthen by between 0.14 and 0.18 Å. The Cd moves 0.20 Å relative to those neighbours.", "At a charge of −3 it or the atoms near it can rearrange, but the best such structure that was found misses being stable by 0.52 eV where it comes nearest: it has 4 Ag at 2.74 to 2.80 Å, 3 Te at 3.19 to 3.24 Å and 1 Sr at 3.47 Å, where Ag had 4 Te at 2.90 Å and 4 Ag at 3.14 Å (of which 1 Ag is now 3.72 Å away and 1 Te is now 3.59 Å away), and lies 0.8 Å off the site, and one Ag atom has moved 1.4 Å off its site.", "These energies put the crystal 7 meV per atom above its competing phases of other formulas, which is within the functional's error, so it is taken as level with them, which narrows the chemical potentials' range or fixes them.", "The following capture's numbers are only for information, and aren't settled, since the energy of one of its two charges isn't. At a charge of 0 the defect can capture a hole from the valence-band top, which frees 1.74 eV. The atoms then move, by 6.6 amu^½ Å in mass-weighted distance, and give 0.67 eV to phonons, so the emission peaks at 1.08 eV. Of that relaxation, 0.17 eV is the correction for the cell's size, mostly for the ions' polarisation beyond it. The motion and its forces are only those within the cell. By the forces that set off that motion, the phonons' mean energy is 13 meV, and so the Huang–Rhys factor is 50. That makes the band 0.22 eV wide at half its height in the cold, and 0.44 eV at 300 K. The two states' parabolas cross 0.43 eV up, which is the classical barrier to capture without light. Any error in HSE06's gap passes into these energies.", "At a charge of 0 the electron is loosely trapped. In our tests such ones came out up to 1.1 eV deeper than in HSE06, so that charge's energy and levels aren't settled. That charge may be the lowest in mid-gap, so the energy there isn't settled.", "These numbers aren't settled, and are only for information. The charges that came out stable are +1, 0 and −1. With the Fermi level at the valence-band top, the formation energy came out at 1.52 eV at a charge of 0. A localised carrier's energy is from an orbital of the distorted cell without it, and moves with its band edge from r²SCAN to HSE06. Counted from the valence-band top, the runs put the level (+1/0) at 1.74 eV and the level (0/−1) at 2.15 eV. In mid-gap the formation energy came out at 0.92 eV.", "F₂ is taken as no richer than at 1000 K and 1 bar, and all else is at 0 K. With the Fermi level less than 0.22 eV above the valence-band top its energy is below zero, so it would form until it had pushed the Fermi level back."], "on_the_method": {"known_error": "Twenty donors' levels were 0.15 eV from measured ones on average, but the seven deeper than 0.1 eV were 0.4 off and the worst 1.4; formation energies were 0.5 eV off for Schottky and Frenkel pairs, nearly all in halides, and a like calculation of neutral oxygen vacancies was 0.8 eV off."}}, "run_times": {"this_property": ["Our DFT code, r²SCAN single point (8 atoms, 75 k-points): 8 s on 4 vCPUs (AMD EPYC).", "Our DFT code, HSE06 single point with band energies (8 atoms, 75 k-points, bands at 1 k-point): 39 s on 16 vCPUs (AMD EPYC).", "Our DFT code, r²SCAN single point with band energies (8 atoms, 147 k-points, bands at 4 k-points): 11 s on 4 vCPUs (AMD EPYC).", "Our DFT code, r²SCAN DFPT Γ-point phonons, permittivity and Born charges with their ground state (8 atoms, 72 k-points, 200-point k-mesh for the density and further k-points of its own for the field's response): 34 s on 16 vCPUs (AMD EPYC).", "pydefect, finite-size charge corrections, 26 runs: 2 to 4 s each on 4 vCPUs (AMD EPYC), summing to 67 s.", "Its runs, timed or not, include those on the perfect crystal, and any on an element, but not those behind its hull of competing phases."]}}